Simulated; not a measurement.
{"formula": "FrCuNiF6", "space_group": "Imma", "property": "relaxed structure and formation energy", "method": {"name": "r²SCAN+U (U = 2.4 eV on Ni)", "program": "dft", "known_error": "On oxides and halides with a U in our tests, it missed measured formation enthalpies by 0.03 eV per atom and volumes by 1% on average."}, "notes": ["DFT took every step of the relaxation. No distortion of lower symmetry was looked for, except any that an order of spins or orbitals brings, so the crystal may be unstable against one.", "The values with spin–orbit coupling rest on a further run, with no atom moved and the spins started along c. All the others leave it out.", "The hull is built from a list of measured and predicted phases of these elements, in the same method. Most of those were relaxed by a learned potential and then loosely by DFT, which in a few left the potential's cell as it was.", "The energies of the metals with a U, and of O₂, F₂ and Cl₂, each have a shift that is fitted to measured formation enthalpies.", "In our tests on fluorides of Cr and Co, the method favoured the metal's higher valence by about 0.2 eV per metal atom, which bears on the energy above the hull.", "A label such as F1 counts that element's sites, in the structure's order.", "Our list of phases has no other structure of this formula, so none was compared.", "Nearly all the compounds of Fr from which the hull is built are copies of like elements' compounds, so a missing competing phase is likelier than usual.", "Francium has no stable isotope, so this crystal is radioactive.", "r²SCAN+U can choose the wrong magnetic order, or give one to a crystal that really has none."], "caution": "Some of these results are doubtful; see the notes after them.", "values": {"formation_energy_eV_per_atom": -2.274, "energy_above_hull_meV_per_atom": 0, "band_gap_eV": 0.0, "states_at_fermi_level_per_eV_per_atom": 0.08, "unenhanced_sommerfeld_coefficient_mJ_per_K2_per_mol_of_atoms": 0.19, "density_g_per_cm3": 5.68, "volume_Å3_per_atom": 14.92, "magnetic_order": "ferrimagnetic", "kind_of_order_is_decided_in_this_method": true, "net_moment_μB_per_formula_unit": 0.0, "formation_energy_with_spin_orbit_eV_per_atom": -2.274, "band_gap_with_spin_orbit_eV": 0.0, "states_at_fermi_level_with_spin_orbit_per_eV_per_atom": 0.08, "dimensions_of_bonding": 3, "is_polar": false, "nearest_neighbours_Å": {"Cu–F": 1.89, "Ni–F": 1.96, "Fr–F": 3.11}, "neighbours": {"Fr": "18 F (6 at 3.11 to 3.20 and 12 at 3.64 to 3.69 Å)", "Cu": "6 F (4 at 1.89 and 2 at 1.92 Å) [CuF₆ octahedron]", "Ni": "6 F (2 at 1.96 and 4 at 1.98 Å) [NiF₆ octahedron]", "F1": "2 Ni at 1.96 Å (136° apart) and 3 Fr (1 at 3.11 and 2 at 3.64 Å)", "F2": "2 Cu at 1.92 Å (139° apart) and 1 Fr at 3.20 Å", "F3": "1 Cu at 1.89 Å, 1 Ni at 1.98 Å (Cu–F–Ni 139°) and 3 Fr (1 at 3.15, 1 at 3.66 and 1 at 3.69 Å)"}, "shortest_distances_of_other_pairs_Å": {"Cu–Cu": 3.6, "Ni–Ni": 3.62, "Cu–Ni": 3.63}, "lowest_mixture_of_other_formulas": [{"formula": "FrCu2F6", "space_group": "I4_1/amd", "share_of_atoms": 0.5, "formation_energy_eV_per_atom": -2.139, "structure_is_by_analogy": true}, {"formula": "FrNi2F6", "space_group": "Fd-3m", "share_of_atoms": 0.5, "formation_energy_eV_per_atom": -2.351, "structure_is_by_analogy": true}], "energy_above_that_mixture_meV_per_atom": -29}, "structure": {"cell": {"a": 7.246, "b": 7.199, "c": 10.295}, "sites": [["Fr", "4e", 0, 0.25, 0.6232], ["Cu", "4a", 0, 0, 0], ["Ni", "4c", 0.25, 0.25, 0.25], ["F", "4e", 0, 0.25, 0.3214], ["F", "4e", 0, 0.25, 0.9343], ["F", "16j", 0.1862, 0.0538, 0.123]], "relaxed_in": "r²SCAN+U (U = 2.4 eV on Ni)", "before_relaxation": {"source": "a guess, made by putting other elements into another crystal's structure, with its cell estimated from like compounds, by learned potentials and a fit to DFT's volumes", "space_group": "Imma", "cell": {"a": 7.2, "b": 7.305, "c": 10.218}, "sites": [["Fr", "4e", 0, 0.25, 0.6227], ["Cu", "4a", 0, 0, 0], ["Ni", "4c", 0.25, 0.25, 0.25], ["F", "4e", 0, 0.25, 0.3202], ["F", "4e", 0, 0.25, 0.932], ["F", "16j", 0.1928, 0.0542, 0.1239]]}}, "notes_on_the_results": {"notes": ["The states at the Fermi level are averaged over about 0.1 eV. Its bands overlap so little that this average may be what gives it most of them, so they and the Sommerfeld coefficient are only rough.", "Through its 6 F, Cu shares corners with 2 Cu (Cu–F–Cu 139°) and 4 Ni. Through its 6 F, Ni shares corners with 4 Cu and 2 Ni (Ni–F–Ni 136°). That count leaves out Fr.", "The formation energy is relative to bcc Fr (a calculated form, as the solid has never been made), fcc Cu, Ni's fitted energy and F₂'s fitted energy.", "The relaxed crystal is itself among the listed phases, one built by analogy with a form of CsCuNiF₆.", "Occupations of the d shells' natural orbitals, out of 1 for each spin, with U = 2.4 eV on Ni: Ni, majority 1.00 × 3, 0.97, 0.95 and minority 1.00 × 3, 0.12, 0.11.", "The electrons with a U may settle in several states, and this is the lowest that a search found in this cell.", "It has no gap, as the valence and conduction bands overlap, by at least 0.04 eV.", "With spin–orbit coupling it has no gap, as the valence and conduction bands, of both spins together, overlap by at least 0.04 eV. Without it there is none, as they overlap by at least 0.04 eV. The two overlaps come from different k-points, so a change in them needn't all be the coupling's.", "The crystal comes out as a metal with its U, which suits insulators: a U favours moments, and an order of charges or orbitals that would open a gap can be missed."]}, "run_times": {"relaxation_and_ground_state": ["r²SCAN+U single point, 5 runs (18 atoms): from 36 s (3×3×3 k-mesh, spin-polarised, light settings) to 2.2 min (48 k-points, spin-polarised) on 4 vCPUs (Intel Xeon), summing to 7.0 min.", "r²SCAN+U single point, 15 runs (spin-polarised): from 15 s (18 atoms, 5×5×5 k-mesh, light settings) to 9.0 min (36 atoms, 192 k-points) on 16 vCPUs, summing to 26 min.", "r²SCAN+U search for the lowest filling of the orbitals, 2 runs (18 atoms, 2×2×2 k-mesh, spin-polarised, light settings): 29 s to 1.9 min each on 4 vCPUs (Intel Xeon).", "r²SCAN+U relaxation, 3 runs (spin-polarised): from 2.8 min (18 atoms, 5×5×5 k-mesh, 6 steps) to 10 min (36 atoms, 36 k-points, 6 steps) on 16 vCPUs (Intel Xeon), summing to 17 min.", "r²SCAN+U single point with band energies, 3 runs (18 atoms, 384 k-points, spin-polarised): from 70 s (bands at 15 k-points) to 3.3 min (bands at 153 k-points) on 16 vCPUs (Intel Xeon), summing to 6.2 min.", "r²SCAN+U single point with density of states (18 atoms, 4×4×4 k-mesh, 8×8×8 k-mesh for the density of states, spin-polarised): 53 s on 16 vCPUs (Intel Xeon).", "r²SCAN+U+SOC single point with density of states (18 atoms, 4×4×4 k-mesh, 8×8×8 k-mesh for the density of states): 2.7 min on 16 vCPUs (AMD EPYC).", "r²SCAN+U+SOC single point with band energies (18 atoms, 4×4×4 k-mesh, bands at 15 k-points): 3.1 min on 16 vCPUs (Intel Xeon).", "Together these used 15 vCPU-hours."]}}